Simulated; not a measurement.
{"formula": "PaU4O10", "space_group": "I4/m", "property": "magnetic ground state among collinear orders", "method": {"name": "r²SCAN+U (U = 1 eV on uranium)", "program": "dft", "known_error": "On oxides and halides of Ce and uranium we have tested it on only two measured magnets, which are too few to give its error."}, "notes": ["The moments are spins alone, and a site's is that within a sphere whose radius is about 0.4 of its atom's shortest bond.", "A label such as O1 counts that element's sites, in the structure's order.", "The values with spin–orbit coupling rest on a further run, with no atom moved and the spins started along c. All the others leave it out. A small change in an actinide's spin doesn't show that the coupling matters little.", "The polarisation is averaged over about 0.1 eV.", "Few compounds of Pa have been made, so a missing competing phase is likelier than usual.", "The moments on uranium are the spins alone, without the orbital moment, which opposes the spin and is usually as large or larger. The real moments on uranium, and their order, may be quite different, or they may vanish."], "caution": "Some of these results are doubtful; see the notes after them.", "structure": {"cell": {"a": 8.644, "c": 5.506}, "sites": [["Pa", "2a", 0, 0, 0], ["U", "8h", 0.201, 0.4011, 0], ["O", "4d", 0, 0.5, 0.25], ["O", "16i", 0.1031, 0.1912, 0.2444]], "relaxed_in": "r²SCAN+U (U = 1 eV on uranium)", "starting_structure": "a calculated one from the Alexandria database"}, "values": {"magnetic_order": "ferromagnetic", "kind_of_order_is_decided_in_this_method": true, "net_moment_μB_per_formula_unit": 9.0, "magnetisation_T": 0.51, "site_moments_μB": {"Pa": 0.17, "U": 1.87, "O1": -0.04}, "spin_polarisation_at_fermi_level_percent": 100, "whole_band_gap_of_the_insulating_spin_eV": 4.16, "with_spin_orbit": {"sizes_of_spin_moments_μB": {"Pa": 0.17, "U": 1.76}, "net_spin_moment_μB_per_formula_unit": 8.53}, "without_it_on_the_same_k_points": {"sizes_of_spin_moments_μB": {"Pa": 0.17, "U": 1.87}, "net_spin_moment_μB_per_formula_unit": 9.0}, "list_of_orders": [{"order": "parallel spins", "energy_meV_per_magnetic_atom": 0}, {"order": "spins opposed in none of the U–U pairs at 3.85 Å and 6/7 at 3.88 Å", "energy_meV_per_magnetic_atom": 8.2}, {"order": "spins opposed in half of the U–U pairs at 3.85 Å and 1/7 at 3.88 Å", "energy_meV_per_magnetic_atom": 9.2}, {"order": "spins opposed in 1/4 of the U–U pairs at 3.85 Å and 1/4 at 3.88 Å", "energy_meV_per_magnetic_atom": 11.6}, {"order": "spins opposed in all of the U–U pairs at 3.85 Å and 2/7 at 3.88 Å", "energy_meV_per_magnetic_atom": 17.4}]}, "ground_state": {"method": "r²SCAN+U", "program": "dft", "energy_above_hull_meV_per_atom": 7}, "notes_on_the_results": {"notes": ["By their coarse meshes of k-points, the list's energies can be several meV off.", "This is the lowest state found from 11 collinear starts. The list's distances and energies, per U, are from rougher runs with fewer k-points, on the structure relaxed from parallel spins. With the full k-points, and relaxed only where that promised a gain, the best other state lies 9.0 meV per U higher. The list leaves out further states, from +19.3 up.", "The electrons with a U may settle in several states, and this is the lowest that a search found in this cell.", "It is a half-metal, with its gap in the minority spin. r²SCAN puts the filled 5f levels of protactinium too high and the empty ones too low, which can close a gap, and then makes its magnetic order and spin polarisation unreliable. Such salts are usually insulators, so the real crystal may well have a gap."]}}